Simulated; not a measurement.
{"formula": "Ag2HgSnSe4", "space_group": "Pmn2_1", "property": "point defect", "of": {"defect": "Nd on Hg's site"}, "method": {"name": "HSE06 supercell at one k-point, with the atoms relaxed from where r²SCAN+rVV10 left them after a search in PBEsol, and corrected for its size, with r²SCAN+rVV10's changes of energy in a larger supercell of 96 atoms, with the 4f electrons of Nd held in the core, as many as Nd³⁺ has", "program": "VASP 6.6.1, with our DFT code for the band gap and the permittivities, and pydefect 0.10.1 for the correction", "known_error": "This sort of defect wasn't checked systematically, but donors' levels deeper than 0.1 eV were 0.3 eV from measured ones on average, and anion vacancies' 0.5 eV; any level at which the 4f shell of Nd gains or loses an electron is missing, and so is any charge that needs one; those tests had no larger supercell, no relaxation in the hybrid and no host whose gap r²SCAN closes."}, "notes": ["Charges from +1 to −1 were calculated, in a supercell of 48 atoms whose images lie 10.3 Å apart. There, at one mean-value k-point, away from Γ, VASP relaxed 14 defect structures with PBEsol, and then, with r²SCAN+rVV10, the best at each charge that the defect held. A relaxation stops, often at its first step in the second functional, once it is predicted to gain under 4 meV more in the first or 8 meV in the second, and that gain is counted. One that runs out of steps may have up to 50 meV left. The size correction (after Kumagai and Oba) uses a static permittivity taken as 12.4 to 16.6 by axis. In our DFT code's perturbation theory with r²SCAN a polar vibration is too near zero in frequency to fix the permittivity, and that vibration is taken as real and very soft. That functional gives this crystal next to no gap, so the permittivity is a rough one, from a coarse k-mesh that avoids the points of high symmetry.", "A shallow level's depth isn't the hybrid's own, since the model takes its mass and permittivity from the study in r²SCAN.", "The remaining notes are on the crystal's structure and ground state.", "r²SCAN+rVV10 puts Cu's and Ag's filled d levels too high, so such a compound's gap is typically 0.6 to 1.1 eV too narrow, and can close."], "caution": "Some of these results are doubtful; see the notes after them.", "values": {"host_band_gap_eV": 0.47, "stable_charges": [1, 0], "transition_levels": [{"charges": "+1/0", "above_valence_band_eV": 0.47, "below_conduction_band_eV": 0.0, "kind": "shallow donor"}]}, "structure": {"cell": {"a": 8.386, "b": 7.45, "c": 7.073}, "sites": [["Ag", "4b", 0.2438, 0.1794, 0], ["Hg", "2a", 0, 0.3518, 0.4695], ["Sn", "2a", 0, 0.6678, 0.9791], ["Se", "2a", 0, 0.3489, 0.8529], ["Se", "2a", 0, 0.6828, 0.3408], ["Se", "4b", 0.2554, 0.1562, 0.3665]], "relaxed_in": "r²SCAN+rVV10", "starting_structure": "a measured one from the Crystallography Open Database"}, "ground_state": {"method": "r²SCAN+rVV10", "program": "our DFT code", "energy_above_hull_meV_per_atom": 14, "magnetic_order": "none"}, "notes_on_the_results": {"notes": ["VASP then relaxed the perfect cell and three of the defect's structures in HSE06, on the same lattice but without dispersion forces. The perfect cell's atoms moved by up to 0.05 Å, which gained 0.09 eV, and the defect's structures were given the same moves beforehand. The valence-band top is the perfect cell's highest level, moved by r²SCAN's step from its k-point to the true top. The gap of 0.47 eV is HSE06's by our DFT code on r²SCAN's structure, plus the 0.04 eV by which relaxing widened it at the cell's k-point. Spin–orbit coupling is left out, and may narrow that gap by up to a few tenths of an eV.", "With r²SCAN+rVV10, VASP also relaxed the states that are stable or nearly so in a larger supercell, of 96 atoms whose images lie 13.3 Å apart, and corrected them likewise. That changed their energies by −0.03 eV at +1. HSE06 wasn't run in that cell, and its energies at those charges are given the same changes.", "As the Fermi level rises through the gap, the defect's charge goes from +1 to 0. (+1/0) is shallow: no deeper state of its electron was found, and a hydrogen-like model with a calculated band mass of 0.097 free-electron masses binds it by under 0.01 eV. No negative state was found to be stable in the gap.", "Counting from the valence-band top, the study from r²SCAN+rVV10's energies, in HSE06's gap of 0.43 eV on r²SCAN's structure, has (+1/0) shallow, under 0.01 eV from the conduction-band bottom by a hydrogen-like model.", "At a charge of +1, it has 5 Se at 2.82 to 3.16 Å, where Hg had 4 Se at 2.62 to 2.69 Å, and lies 0.8 Å off the site.", "In HSE06 some of the charge is in a band at a charge of 0, so that state is left out.", "The defect's own relaxation in HSE06 gained 0.04 eV at +1 and 0.09 eV at −1.", "The 4f electrons of Nd are held in the core, so any band edge, level or trapping that they would bring is left out. At a charge of −1 the extra electrons spread widely from each of the search's usual starting structures that settled in PBEsol, whose conduction band lies too low. So four distorted starting structures were relaxed again at a k-point where that band lies 0.27 eV higher. The lowest structure that kept those electrons localised was relaxed in r²SCAN+rVV10 at the usual k-point, and kept them there too.", "These further numbers aren't settled. A state at a charge of 0 isn't counted, since some of the charge is in a band. If it is counted, then by HSE06's own states, at +1, 0 and −1, (+1/0) lies 0.98 eV inside the conduction band. The energy of so spread an electron depends on the cell. At its one k-point, the perfect crystal's lowest empty level lies 1.20 eV above the conduction-band bottom, and the electron gains up to 0.10 eV by exchange with itself.", "With so narrow a gap in r²SCAN the bands are far from parabolic, so the band mass is rough, and so is a shallow level's depth. Only the nearest neighbours are listed, so longer bonds may be left out.", "In r²SCAN+rVV10 the crystal's bands meet or nearly do, so its step to the valence-band top is rough."]}, "run_times": {"this_property": ["Our DFT code, r²SCAN single point, 2 runs (16 atoms): 23 s (24 k-points) and 72 s (200 k-points) on 4 vCPUs (Intel Xeon).", "Our DFT code, r²SCAN single point with band energies (16 atoms, 120 k-points, bands at 127 k-points): 4 s on one H100 GPU.", "Our DFT code, r²SCAN single point with band energies, 2 runs (16 atoms, 120 k-points): 14 s (bands at 20 k-points) and 31 s (bands at 18 k-points) on 16 vCPUs.", "Our DFT code, r²SCAN single point with band energies (16 atoms, 54 k-points, bands at 4 k-points): 40 s on 4 vCPUs (Intel Xeon).", "Our DFT code, HSE06 single point with band energies, 2 runs (16 atoms, 36 k-points): 3.4 min (bands at 4 k-points) and 12 min (bands at 3 k-points) on 16 vCPUs (AMD EPYC).", "Our DFT code, HSE06 single point (16 atoms, 36 k-points): 9.7 min on 16 vCPUs (Intel Xeon).", "Our DFT code, r²SCAN DFPT permittivity and Born charges with their ground state (16 atoms, 3×3×3 k-mesh): 6.3 min on 16 vCPUs (AMD EPYC).", "Our DFT code, r²SCAN DFPT Γ-point phonons with their ground state (16 atoms, 3×3×3 k-mesh): 76 min on 16 vCPUs (AMD EPYC).", "pydefect, finite-size charge corrections, 16 runs: 2 to 3 s each on 4 vCPUs (AMD EPYC), summing to 34 s.", "Its runs, timed or not, include those on the perfect crystal, and the semilocal search for the defect's structures."]}}